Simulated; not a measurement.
{"step": "I2* → 2 I*", "face": "θ-CuAl₂(101)", "about": "Part of a network of reactions for the thermal atomic layer deposition of CuAl2 on itself. The slab was cut from the crystal at rev-vdW-DF2's lattice (a = 6.044, c = 4.870 Å), and is 6.3 Å thick, with its lowest 42% of atoms held and Al and Cu outermost. In rev-vdW-DF2 its surface energy is 20% above that of the lowest face that was tried, (001), at chemical potentials midway between those of the film's equilibria with its two neighbouring solids. In rev-vdW-DF2's tests of this slab with Cl, CO and an adatom, a finer k-mesh than the energies' moved an energy of adsorption by up to 0.03 eV (2.5%), a wider cell (where the site was the same) by 0.01 eV (1.1%), and more held layers by 0.11 eV (10.4%), where the percentages are of those energies' mean size. By rev-vdW-DF2's static energies this ending would take up more Al even at the film's Al-poor limit, so a lone fragment here binds to a face that would probably be partly covered. The film is taken to be this form of the crystal, though it may grow in another, or be amorphous.", "method": "Plane-wave PAW DFT in our DFT code. rev-vdW-DF2 made the structures and vibrations, from starts that learned potentials proposed, and r²SCAN+rVV10, optB88-vdW and RPBE are single points on those structures. optB88-vdW is close kin to rev-vdW-DF2, so their agreement shows little, and RPBE has no dispersion, so it binds large fragments too weakly. A star marks what is adsorbed. Each fragment is alone in its cell on a clean face, where a film that grows is crowded and rough. Energies are electronic, with no zero-point energy unless they say so. The slab is Al48Cu24, with its lowest 30 atoms held, in a cell of 1.41 nm² by 25 Å, with a dipole correction. Its k-mesh is 2×2 shifted for structures and 3×3 shifted for energies, which are extrapolated from a Gaussian smearing of 0.2 eV. Each energy had a search for lower electronic states. rev-vdW-DF2's also tested for a magnet, and the other methods have spin only where it found one. Reactants and products are each at their lowest found, and apart, from runs that aren't among those timed here.", "search": "The learned potential PET-MAD began 18 scans and 40 guesses with the bonds half made, and refined the lowest, which it also tried at 24 other places. Another learned potential climbed from 32 copies of the lowest tops.", "known_errors": ["Against 9 binding energies of H, O and small molecules on Ru, Rh and Ir, derived from measurements, the mean absolute error was 0.33 eV (29% of the mean size) in rev-vdW-DF2, 0.49 (43%) in r²SCAN+rVV10, 0.33 (29%) in optB88-vdW and 0.29 (25%) in RPBE. In rev-vdW-DF2, all of them were too strong. RPBE's error is mostly that of NH₃ and two alkanes, which it binds too weakly or not at all. In rev-vdW-DF2, 7 differences between them of over 0.2 eV (0.61 on average) were 25% off, and 100% had the right sign. So rev-vdW-DF2 missed our pass mark (0.2 eV and 25%, with differences under 50% off and 85% right in sign). Trends between faces are barely tested. No measured case had a halogen, a precursor or a large ligand, or was on Mo or a compound.", "A random 162 steps were searched again on PET-MAD alone, about three times as hard and from another seed. In rev-vdW-DF2 its top was over 0.1 eV lower (about 14% of a typical barrier) in 24, and that much higher in 11. Only 10 of the lower ones were converged saddles that lead to the products, and those were at most 0.5 eV lower.", "As a test of the program alone, VASP made r²SCAN+rVV10 single points on the same structures for 1099 steps of smaller fragments without spin. Its barriers differed from our DFT code's by a mean 0.004 eV (0.6% of their mean size), and by at most 0.03."], "outcome": "Its barrier is unknown, which doesn't show that the step is slow. DFT converged no saddle on the lowest proposed path, and gave no sound estimate of its top.", "notes": ["I2* has no energy, as it relaxed to 2 I*."], "run_times": ["a search for a fragment's poses with the learned potential PET-MAD (74 atoms): 192 s on 16 vCPUs (Intel Xeon).", "a search for a step's saddles with the learned potential PET-MAD (74 atoms): 2,037 s on 16 vCPUs (Intel Xeon).", "rev-vdW-DF2 search for a saddle and its ends in our DFT code, with the learned potential PET-MAD choosing the steps, 2 runs (74 atoms): 731 to 4,131 s each on 16 vCPUs (AMD EPYC, Intel Xeon).", "rev-vdW-DF2 relaxation of a slab in our DFT code (72 atoms): 53 s on 16 vCPUs (Intel Xeon).", "rev-vdW-DF2 single point on a slab in our DFT code, with a search for lower electronic states, 2 runs (72 atoms): 18 to 295 s each on 16 vCPUs (AMD EPYC, Intel Xeon).", "r²SCAN+rVV10 single point on a slab in our DFT code, with a search for lower electronic states (72 atoms): 322 s on 16 vCPUs (Intel Xeon).", "optB88-vdW single point on a slab in our DFT code, with a search for lower electronic states (72 atoms): 32 s on 16 vCPUs (Intel Xeon).", "RPBE single point on a slab in our DFT code, with a search for lower electronic states (72 atoms): 27 s on 16 vCPUs (AMD EPYC).", "searches for saddles and their ends with a learned potential, and not DFT (74 atoms): 19 s on one shared H100.", "rev-vdW-DF2 relaxation of a held top in our DFT code, with the learned potential PET-MAD choosing the steps (74 atoms): 402 s on 16 vCPUs (Intel Xeon)."]}